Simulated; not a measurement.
{"series": "Wet etching by H₃PO₄, with 3 further water molecules: Si(OH)₃ bound to SiH₃ through a bridge", "what_changes": "the bridge", "about": "These values are gathered from the members' own records, and the series may have further members that aren't given here. A pair of members is compared in the methods that have both. The methods disagree on it if two put it in opposite orders, each by more than any stated margin, and it's otherwise too close to tell if one is within that margin. Signs are counted likewise. A percentage is null where the mean size is within the margin. Agreement between methods doesn't show that they're right.", "quantities": [{"quantity": "the free-energy barrier at 25 °C, in kJ/mol, as the largest rise from the separate reactants, their complex or an intermediate", "methods_and_checks": ["Each cluster is a free molecule, whose name gives the bond that breaks after a dash, or as atoms 1 and 2 of its SMILES, and one step's rate isn't a film's etch rate. The functionals' values are def2-TZVPD single points by PySCF 2.15.1, in SMD water unless another continuum is named, on B3LYP-D4's structures, which a learned potential proposed, and with B3LYP-D4's vibrations. Any CCSD(T) is Psi4 1.11's DLPNO, with MP2's correction to the basis limit and ωB97M-V's solvation. The separate reactants are the cluster alone, and the etchant with its waters, each at 1 mol/L but for water, which is pure. Every method's barrier is along the path whose top is the lowest found by ωB97M-V, though it may start from a minimum beside that path, and every method's highest free energy is on that same path, which needn't be the lowest by the other methods. These calculations missed their check against measurements. ωB97M-V's barriers are 13 kJ/mol (17%) off on average for molecules in water, and order 49 of 53 clearly different pairs rightly, but its differences are about as far off as the measured ones are large. Against films' etch rates it's 27 kJ/mol (30%) off for Si, Ge and their compounds, and 44 (54%) too low for metals' oxides. It orders only 24 of 35 clear pairs of films rightly, and wrongly makes nitride faster than silica in dilute HF, and Ge slower than Si in H₂O₂."], "members": [{"member": "Si(OH)₃–OSiH₃", "note": "Associative.", "ωB97M-V": 69.3, "PBE0-D3(BJ)": 68.3, "r²SCAN-D4": 65.6, "LC-ωPBE-D3(BJ)": 70.4, "CCSD(T)": 77.3, "ωB97M-V in C-PCM": 70.9}, {"member": "Si(OH)₃–NHSiH₃", "note": "Associative.", "ωB97M-V": 42.7, "PBE0-D3(BJ)": 39.0, "r²SCAN-D4": 34.1, "LC-ωPBE-D3(BJ)": 43.8, "CCSD(T)": 49.6, "ωB97M-V in C-PCM": 39.8}, {"member": "Si(OH)₃–N(SiH₃)₂", "note": "Associative.", "ωB97M-V": 72.1, "PBE0-D3(BJ)": 73.6, "r²SCAN-D4": 68.4, "LC-ωPBE-D3(BJ)": 75.2, "ωB97M-V in C-PCM": 70.2}, {"member": "Si(OH)₃–CH₂SiH₃", "note": "Dissociative.", "ωB97M-V": 147.5, "PBE0-D3(BJ)": 136.6, "r²SCAN-D4": 127.8, "LC-ωPBE-D3(BJ)": 148.3, "ωB97M-V in C-PCM": 147.7}], "agreement": {"margin": 4.0, "all methods": {"on_each_member's_sign": {"agree": 4, "disagree": 0}, "on_each_pair's_order": {"agree": 5, "disagree": 0, "too_close_to_tell": 1}}, "PBE0-D3(BJ) against ωB97M-V": {"on_each_member's_sign": {"agree": 4, "disagree": 0}, "on_each_pair's_order": {"agree": 5, "disagree": 0, "too_close_to_tell": 1}, "mean_difference": -3.53, "mean_absolute_difference_as_percent_of_the_mean_size": 5.2, "mean_absolute_difference_in_changes_between_members_as_percent_of_their_mean_size": 12.6}, "r²SCAN-D4 against ωB97M-V": {"on_each_member's_sign": {"agree": 4, "disagree": 0}, "on_each_pair's_order": {"agree": 5, "disagree": 0, "too_close_to_tell": 1}, "mean_difference": -8.92, "mean_absolute_difference_as_percent_of_the_mean_size": 10.8, "mean_absolute_difference_in_changes_between_members_as_percent_of_their_mean_size": 16.7}, "LC-ωPBE-D3(BJ) against ωB97M-V": {"on_each_member's_sign": {"agree": 4, "disagree": 0}, "on_each_pair's_order": {"agree": 5, "disagree": 0, "too_close_to_tell": 1}, "mean_difference": 1.53, "mean_absolute_difference_as_percent_of_the_mean_size": 1.8, "mean_absolute_difference_in_changes_between_members_as_percent_of_their_mean_size": 2.2}, "ωB97M-V in C-PCM against ωB97M-V": {"on_each_member's_sign": {"agree": 4, "disagree": 0}, "on_each_pair's_order": {"agree": 5, "disagree": 0, "too_close_to_tell": 1}, "mean_difference": -0.75, "mean_absolute_difference_as_percent_of_the_mean_size": 2.0, "mean_absolute_difference_in_changes_between_members_as_percent_of_their_mean_size": 4.9}, "CCSD(T) against ωB97M-V": {"on_each_member's_sign": {"agree": 2, "disagree": 0}, "on_each_pair's_order": {"agree": 1, "disagree": 0}, "mean_difference": 7.45, "mean_absolute_difference_as_percent_of_the_mean_size": 13.3, "mean_absolute_difference_in_changes_between_members_as_percent_of_their_mean_size": 4.1}}}, {"quantity": "the path's highest free energy above the separate reactants at 25 °C, in kJ/mol", "methods_and_checks": ["Each cluster is a free molecule, whose name gives the bond that breaks after a dash, or as atoms 1 and 2 of its SMILES, and one step's rate isn't a film's etch rate. The functionals' values are def2-TZVPD single points by PySCF 2.15.1, in SMD water unless another continuum is named, on B3LYP-D4's structures, which a learned potential proposed, and with B3LYP-D4's vibrations. Any CCSD(T) is Psi4 1.11's DLPNO, with MP2's correction to the basis limit and ωB97M-V's solvation. The separate reactants are the cluster alone, and the etchant with its waters, each at 1 mol/L but for water, which is pure. Every method's barrier is along the path whose top is the lowest found by ωB97M-V, though it may start from a minimum beside that path, and every method's highest free energy is on that same path, which needn't be the lowest by the other methods. These calculations missed their check against measurements. ωB97M-V's barriers are 13 kJ/mol (17%) off on average for molecules in water, and order 49 of 53 clearly different pairs rightly, but its differences are about as far off as the measured ones are large. Against films' etch rates it's 27 kJ/mol (30%) off for Si, Ge and their compounds, and 44 (54%) too low for metals' oxides. It orders only 24 of 35 clear pairs of films rightly, and wrongly makes nitride faster than silica in dilute HF, and Ge slower than Si in H₂O₂."], "members": [{"member": "Si(OH)₃–OSiH₃", "ωB97M-V": 69.3, "PBE0-D3(BJ)": 68.3, "r²SCAN-D4": 65.6, "LC-ωPBE-D3(BJ)": 70.4, "CCSD(T)": 77.3, "ωB97M-V in C-PCM": 70.9}, {"member": "Si(OH)₃–NHSiH₃", "ωB97M-V": 42.7, "PBE0-D3(BJ)": 39.0, "r²SCAN-D4": 34.1, "LC-ωPBE-D3(BJ)": 43.8, "CCSD(T)": 49.6, "ωB97M-V in C-PCM": 39.8}, {"member": "Si(OH)₃–N(SiH₃)₂", "ωB97M-V": 72.1, "PBE0-D3(BJ)": 73.6, "r²SCAN-D4": 68.4, "LC-ωPBE-D3(BJ)": 75.2, "ωB97M-V in C-PCM": 70.2}, {"member": "Si(OH)₃–CH₂SiH₃", "ωB97M-V": 147.5, "PBE0-D3(BJ)": 136.6, "r²SCAN-D4": 127.8, "LC-ωPBE-D3(BJ)": 148.3, "ωB97M-V in C-PCM": 147.7}], "agreement": {"margin": 4.0, "all methods": {"on_each_member's_sign": {"agree": 4, "disagree": 0}, "on_each_pair's_order": {"agree": 5, "disagree": 0, "too_close_to_tell": 1}}, "PBE0-D3(BJ) against ωB97M-V": {"on_each_member's_sign": {"agree": 4, "disagree": 0}, "on_each_pair's_order": {"agree": 5, "disagree": 0, "too_close_to_tell": 1}, "mean_difference": -3.53, "mean_absolute_difference_as_percent_of_the_mean_size": 5.2, "mean_absolute_difference_in_changes_between_members_as_percent_of_their_mean_size": 12.6}, "r²SCAN-D4 against ωB97M-V": {"on_each_member's_sign": {"agree": 4, "disagree": 0}, "on_each_pair's_order": {"agree": 5, "disagree": 0, "too_close_to_tell": 1}, "mean_difference": -8.92, "mean_absolute_difference_as_percent_of_the_mean_size": 10.8, "mean_absolute_difference_in_changes_between_members_as_percent_of_their_mean_size": 16.7}, "LC-ωPBE-D3(BJ) against ωB97M-V": {"on_each_member's_sign": {"agree": 4, "disagree": 0}, "on_each_pair's_order": {"agree": 5, "disagree": 0, "too_close_to_tell": 1}, "mean_difference": 1.53, "mean_absolute_difference_as_percent_of_the_mean_size": 1.8, "mean_absolute_difference_in_changes_between_members_as_percent_of_their_mean_size": 2.2}, "ωB97M-V in C-PCM against ωB97M-V": {"on_each_member's_sign": {"agree": 4, "disagree": 0}, "on_each_pair's_order": {"agree": 5, "disagree": 0, "too_close_to_tell": 1}, "mean_difference": -0.75, "mean_absolute_difference_as_percent_of_the_mean_size": 2.0, "mean_absolute_difference_in_changes_between_members_as_percent_of_their_mean_size": 4.9}, "CCSD(T) against ωB97M-V": {"on_each_member's_sign": {"agree": 2, "disagree": 0}, "on_each_pair's_order": {"agree": 1, "disagree": 0}, "mean_difference": 7.45, "mean_absolute_difference_as_percent_of_the_mean_size": 13.3, "mean_absolute_difference_in_changes_between_members_as_percent_of_their_mean_size": 4.1}}}, {"quantity": "the free energy of the whole reaction with the neutral reagent, between separate molecules with no explicit water at 25 °C, in kJ/mol", "methods_and_checks": ["Each cluster is a free molecule, whose name gives the bond that breaks after a dash, or as atoms 1 and 2 of its SMILES, and one step's rate isn't a film's etch rate. The functionals' values are def2-TZVPD single points by PySCF 2.15.1, in SMD water unless another continuum is named, on B3LYP-D4's structures, which a learned potential proposed, and with B3LYP-D4's vibrations. Any CCSD(T) is Psi4 1.11's DLPNO, with MP2's correction to the basis limit and ωB97M-V's solvation. The separate reactants are the cluster alone, and the etchant with its waters, each at 1 mol/L but for water, which is pure.", "Against eight measured equilibria, ωB97M-V's net reactions are 28 kJ/mol (109%) too favourable for the four in which HF replaces a borate's OH, and 6 (47%) off on average for the rest."], "members": [{"member": "Si(OH)₃–OSiH₃", "ωB97M-V": 12.1, "PBE0-D3(BJ)": 12.0, "r²SCAN-D4": 12.3, "LC-ωPBE-D3(BJ)": 12.2, "CCSD(T)": 12.9, "ωB97M-V in C-PCM": 11.0}, {"member": "Si(OH)₃–NHSiH₃", "ωB97M-V": -30.0, "PBE0-D3(BJ)": -28.2, "r²SCAN-D4": -32.0, "LC-ωPBE-D3(BJ)": -28.0, "CCSD(T)": -30.6, "ωB97M-V in C-PCM": -35.9}, {"member": "Si(OH)₃–N(SiH₃)₂", "ωB97M-V": -32.2, "PBE0-D3(BJ)": -30.3, "r²SCAN-D4": -34.7, "LC-ωPBE-D3(BJ)": -28.7, "CCSD(T)": -33.6, "ωB97M-V in C-PCM": -36.5}, {"member": "Si(OH)₃–CH₂SiH₃", "ωB97M-V": -88.3, "PBE0-D3(BJ)": -83.2, "r²SCAN-D4": -92.0, "LC-ωPBE-D3(BJ)": -83.9, "CCSD(T)": -90.3, "ωB97M-V in C-PCM": -96.1}], "agreement": {"margin": 4.0, "all methods": {"on_each_member's_sign": {"agree": 4, "disagree": 0}, "on_each_pair's_order": {"agree": 5, "disagree": 0, "too_close_to_tell": 1}}, "PBE0-D3(BJ) against ωB97M-V": {"on_each_member's_sign": {"agree": 4, "disagree": 0}, "on_each_pair's_order": {"agree": 5, "disagree": 0, "too_close_to_tell": 1}, "mean_difference": 2.17, "mean_absolute_difference_as_percent_of_the_mean_size": 5.5, "mean_absolute_difference_in_changes_between_members_as_percent_of_their_mean_size": 5.2}, "r²SCAN-D4 against ωB97M-V": {"on_each_member's_sign": {"agree": 4, "disagree": 0}, "on_each_pair's_order": {"agree": 5, "disagree": 0, "too_close_to_tell": 1}, "mean_difference": -2.0, "mean_absolute_difference_as_percent_of_the_mean_size": 5.2, "mean_absolute_difference_in_changes_between_members_as_percent_of_their_mean_size": 4.0}, "LC-ωPBE-D3(BJ) against ωB97M-V": {"on_each_member's_sign": {"agree": 4, "disagree": 0}, "on_each_pair's_order": {"agree": 5, "disagree": 0, "too_close_to_tell": 1}, "mean_difference": 2.5, "mean_absolute_difference_as_percent_of_the_mean_size": 6.2, "mean_absolute_difference_in_changes_between_members_as_percent_of_their_mean_size": 4.7}, "CCSD(T) against ωB97M-V": {"on_each_member's_sign": {"agree": 4, "disagree": 0}, "on_each_pair's_order": {"agree": 5, "disagree": 0, "too_close_to_tell": 1}, "mean_difference": -0.8, "mean_absolute_difference_as_percent_of_the_mean_size": 3.0, "mean_absolute_difference_in_changes_between_members_as_percent_of_their_mean_size": 3.0}, "ωB97M-V in C-PCM against ωB97M-V": {"on_each_member's_sign": {"agree": 4, "disagree": 0}, "on_each_pair's_order": {"agree": 5, "disagree": 0, "too_close_to_tell": 1}, "mean_difference": -4.77, "mean_absolute_difference_as_percent_of_the_mean_size": 11.7, "mean_absolute_difference_in_changes_between_members_as_percent_of_their_mean_size": 7.2}}}]}